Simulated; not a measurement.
{"formula": "Sc2Ni3Zn4", "space_group": "Fmmm", "property": "optical response and colour of a metal", "method": {"name": "r²SCAN", "program": "dft", "known_error": "In our tests on 21 metals, its reflectance near 633 nm missed the measured one by 4 percentage points in the median, but by 19 to 28 in copper, TiN and AuAl₂, and in an earlier test by 38 in VN."}, "notes": ["The spectrum is that of independent particles, without local fields or spin–orbit coupling. The free electrons' damping isn't calculated, but taken as 0.1 eV. The transitions between bands are smeared by 0.1 eV, and their lifetimes, which would smooth peaks and dips, are left out.", "A reflectance is a flat surface's at normal incidence, and the colour is that of its mirror reflection in daylight. They and ε are means over polarisations. The film is free-standing and has that mean ε, and the sunlight is AM1.5G. The sphere is far smaller than the wavelength, and a value for a range is a mean over photon energy.", "The lowest plasmon is taken as the first energy at which ε₁ rises through zero with an ε₂ under 2, or under 5 if that zero is sharp. The strongest peak of energy loss can lie far higher. Over 8 eV ε₁ often grazes zero, so the plasmon can be many eV wide, and another zero could have counted. Its energy hasn't been tested against measurement."], "values": {"unscreened_plasma_energy_of_free_electrons_eV": 3.79, "least_unscreened_plasma_energy_over_polarisations_eV": 2.68, "polarisation_of_plasmon_and_onset": "along c", "lowest_plasmon_eV": 12.71, "interband_onset_eV": null, "reflectance_percent": {"450 nm": 55, "550 nm": 63, "633 nm": 67, "650 nm": 68}, "permittivity_at_633_nm": {"ε1": -11, "ε2": 22}, "interband_ε2": {"0.5 eV": 98, "0.75 eV": 53, "1 eV": 38, "1.25 eV": 42, "1.5 eV": 33, "2 eV": 21, "3 eV": 12, "5 eV": 6.2}, "plasmonic_quality_−ε1/ε2_at_633_nm": 0.51, "colour_CIELAB": {"L*": 84, "a*": 0, "b*": 7, "C*": 7}, "sunlight_absorbed_by_an_opaque_piece_percent": 34, "daylight_through_a_10_nm_film_percent": 23, "width_of_hyperbolic_range_eV": 0.0, "absorption_of_a_small_sphere_in_water_um2_per_um3": {"400 to 700 nm": 17, "700 to 1350 nm": 3.6}, "mean_interband_ε2_from_800_to_2500_nm": 48}, "structure": {"cell": {"a": 4.857, "b": 8.494, "c": 12.458}, "sites": [["Sc", "8i", 0, 0, 0.3831], ["Ni", "4a", 0, 0, 0], ["Ni", "8e", 0.25, 0.25, 0], ["Zn", "16m", 0, 0.1619, 0.1662]], "relaxed_in": "r²SCAN", "starting_structure": "a guess, made by putting other elements into another crystal's structure, and relaxing or resizing it with learned potentials"}, "ground_state": {"method": "r²SCAN", "program": "dft", "energy_above_hull_meV_per_atom": 15, "magnetic_order": "none"}, "notes_on_the_results": {"notes": ["The free electrons' plasma energy is 3.79 eV (2.9 along a, 2.7 along b and 5.2 along c). The plasmon is given for light polarised along c, where the crystal conducts best. With the transitions between bands, the lowest plasmon lies at 12.71 eV, where that polarisation's ε₁ rises through zero and ε₂, with the free electrons' part, is 0.91.", "For light polarised along c, the ε₂ of the transitions between bands is already over 1 at 0.3 eV, the lowest energy that is looked at, so no onset is given. A clear window, in which it stays under 1 just above the plasmon, is looked for only where the plasmon lies under 5 eV.", "At 633 nm, depending on the polarisation, it reflects 64% along a, 67% along b and 71% along c, a contrast of 7 points.", "The absorption of a small sphere of it in water has no strong, clear peak between 0.5 and 5 eV, but rises to 85 μm² per μm³ by 5 eV. The sphere's plasmon needs ε₁ near −3.5 and a small ε₂.", "From 0.78 eV to 1.36 eV, ε₁ is negative for one polarisation and positive for another, and that is the widest of several such stretches. But to count as hyperbolic it has to be larger in size than ε₂ in both, and no such range is 0.05 eV wide. Within that stretch it comes nearest at 1.16 eV, where ε is 8.0 + 37i along a, 8.3 + 50i along b and −24 + 36i along c."]}, "run_times": {"this_property": ["r²SCAN single point with independent-particle optics (9 atoms, 500 k-points, 65 empty bands, k·p interpolation between the k-points): 40 min on 4 vCPUs (AMD EPYC)."]}}